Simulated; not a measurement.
{"formula": "La8CoIr2", "space_group": "C2/m", "property": "plasma frequency and Fermi velocity", "method": {"name": "r²SCAN", "program": "The DFT code and BoltzTraP2 26.3.1", "known_error": "In our tests on 28 metals, its plasma frequencies missed the measured ones by 13% in the median and were mostly too high, most of all in the magnets Fe and FeSn, at 1.7 and 2.6 times the measured."}, "notes": ["BoltzTraP2 interpolated the bands from 3314 irreducible k-points. The sums over the Fermi surface are at 300 K, without spin–orbit coupling. The plasma frequency is Drude's, unscreened. All electrons are taken to have one mean free path λ, which isn't calculated. Correlations that make electrons heavier are left out.", "The remaining notes are on the crystal's structure and ground state.", "r²SCAN puts the magnetic metals Cr, Fe and Co too low in energy beside many of their compounds, so one that has been made can seem unstable, most of all where that element is among its competing phases."], "structure": {"cell": {"a": 12.509, "b": 8.876, "c": 6.68, "beta": 103.28}, "sites": [["La", "4i", 0.1529, 0, 0.8044], ["La", "4i", 0.4143, 0, 0.2303], ["La", "8j", 0.1312, 0.2042, 0.2872], ["Co", "2a", 0, 0, 0], ["Ir", "4i", 0.3127, 0, 0.5631]], "relaxed_in": "r²SCAN", "starting_structure": "a calculated one from the Alexandria database"}, "values": {"plasma_frequency_eV": 2.01, "rms_fermi_velocity_1e5_m_per_s": 2.6, "resistivity_times_mean_free_path_1e-16_ohm_m2": 33.6, "lowest_plasma_frequency_eV": 1.85, "highest_plasma_frequency_eV": 2.09, "resistivity_times_mean_free_path_along_best_axis_1e-16_ohm_m2": 30.9, "resistivity_times_mean_free_path_along_worst_axis_1e-16_ohm_m2": 40.7}, "ground_state": {"method": "r²SCAN", "program": "dft", "energy_above_hull_meV_per_atom": 55, "magnetic_order": "none"}, "notes_on_the_results": {"notes": ["The plasma frequency is 2.09 eV at 2° from the normal to the ab plane, 2.07 along b and 1.85 at 2° from a, with a root mean square of 2.01. On their own k-mesh, these sums have 0.75 states per eV and atom at the Fermi level.", "The resistivity times λ is 30.9 × 10⁻¹⁶ Ω m² along b, 31.0 at 4° from the normal to the ab plane and 40.7 at 4° from a, with a harmonic mean of 33.6."]}, "run_times": {"this_property": ["r²SCAN single point with band energies, 11 runs (11 atoms, 147 k-points): from 21 s (bands at 67 k-points) to 89 s (bands at 1,288 k-points) on 16 vCPUs (AMD EPYC), summing to 9.1 min.", "BoltzTraP2, band interpolation and Boltzmann transport, 4 runs (11 atoms): from 2 s (7 bands, 67 irreducible k-points) to 7 s (9 bands, 1,288 irreducible k-points) on 4 vCPUs, summing to 15 s.", "BoltzTraP2, band interpolation and Boltzmann transport (11 atoms, 9 bands, 3,314 irreducible k-points): 25 s on 32 vCPUs (AMD EPYC).", "Together these used 2.7 vCPU-hours."]}}